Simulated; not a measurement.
{"formula": "LaBi2O4I", "space_group": "P4/mmm", "property": "refractive index and optical absorption", "method": {"name": "r²SCAN by independent particles, moved to HSE06's gap, without excitons, local fields, phonons or spin–orbit coupling", "program": "dft", "known_error": "In our tests on 54 crystals with direct gaps over 1.2 eV, it missed the refractive index measured below the gap by 3% on average, while Abbe numbers were about a quarter too high, and absorption near the edge was often only half the measured."}, "notes": ["The onsets share the error of HSE06's gap. In our tests on 56 compounds of Tl, Pb or Bi, HSE06 without spin–orbit coupling missed the measured gap by 0.5 eV on average, and was usually too wide.", "The remaining notes are on the crystal's structure and ground state.", "The gap in r²SCAN is typically 20 to 30% too narrow, by our tests.", "With spin–orbit coupling a gap in r²SCAN is usually too narrow, so it needn't be nearer the real one than the gap without."], "caution": "Some of these results are doubtful; see the notes after them.", "structure": {"cell": {"a": 4.008, "c": 9.791}, "sites": [["La", "1a", 0, 0, 0], ["Bi", "2h", 0.5, 0.5, 0.2607], ["O", "4i", 0, 0.5, 0.1539], ["I", "1b", 0, 0, 0.5]], "relaxed_in": "r²SCAN", "starting_structure": "a measured one from the Crystallography Open Database"}, "values": {"refractive_index_at_long_wavelengths": 2.43, "electronic_permittivity": 5.9, "refractive_index_at_589_nm": 2.6, "refractive_index_at_589_nm_by_polarisation": {"across c": 2.67, "along c": 2.45}, "birefringence_at_long_wavelengths": 0.158, "birefringence_at_589_nm": 0.226, "abbe_number": null, "onset_of_direct_absorption_at_1_per_μm_eV": 2.45, "onset_above_band_gap_eV": 0.46, "onset_of_direct_absorption_at_10_per_μm_eV": 3.44, "direct_absorption_at_589_nm_per_μm": 0, "efficiency_of_an_ideal_solar_cell_0.5_μm_thick_by_direct_absorption_percent": 10.2}, "ground_state": {"method": "r²SCAN", "program": "dft", "energy_above_hull_meV_per_atom": 0, "magnetic_order": "none"}, "notes_on_the_results": {"notes": ["Every transition is moved up by 0.43 eV, which makes the least direct gap 2.43 eV, as in HSE06. The band gap in HSE06 is 1.99 eV, and without phonons nothing is absorbed between the two.", "The transition across r²SCAN's least direct gap, at Γ, is allowed: its Kane energy 2|p|²/m is 4.29 eV, as a mean over polarisations (6.4 across c and 0.00 along c). That is summed over the 2 transitions within about 0.03 eV of the lowest.", "Some polarisation reaches 1 per μm at 2.44 eV, and at 3.02 eV all of them do, a spread of 0.58 eV. By axis, it is first reached at 2.44 eV across c and 3.02 eV along c.", "Up to 9 eV, the mean ε₂, smoothed, has peaks of 5.8 at 4.4 eV and 11 at 6.0 eV.", "The mean index rises by 0.2028 from 656 to 486 nm, for an Abbe number of 7.9, which doesn't count, since the crystal absorbs at or near those wavelengths.", "Sunlight (AM1.5G) offers 14.7 mA/cm² above the band gap of 1.99 eV, of which a film 500 nm thick on a mirror, with no reflection at its front, absorbs 6.6 by direct transitions. With only the radiative loss of a perfect absorber with that gap, a film's efficiency would be 10.2%. With so indirect a gap a real film also absorbs with a phonon's help, as silicon does, and could be far more efficient.", "If p, d or f levels of Bi and I form a band edge, spin–orbit coupling mixes them, which can shrink the spread between polarisations. r²SCAN misplaces the f levels of La, so the transitions from or to them are unreliable.", "Spin–orbit coupling, which is left out, narrows the least direct gap by 0.67 eV, and may move the onsets by as much. The absorption at 589 nm could then be much stronger. A solar cell's efficiency could be far from this one."]}, "run_times": {"this_property": ["HSE06 single point (8 atoms, 64 k-points): 13 s on 16 vCPUs (AMD EPYC).", "r²SCAN single point with independent-particle optics, 2 runs (8 atoms, 100 k-points): 7 s (1 k-point for the optics, 26 empty bands) and 64 s (43 empty bands) on 4 vCPUs (AMD EPYC).", "Together these used 8.2 vCPU-minutes."]}}